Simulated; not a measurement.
{"formula": "CrVO4", "space_group": "C2/m", "property": "Bader charges", "method": {"name": "r²SCAN+U (U = 1 eV on Cr and 1 eV on V), with Bader's analysis of the density", "program": "our DFT code", "known_error": "In our tests on over 100 crystals, our DFT code's and VASP's mean charges of an element differed by 0.01 e in the median, and by about 0.3 e at most, in perchlorates, where our DFT code's match a calculation with all the electrons."}, "notes": ["Sites are numbered by element in the order of the structure's list, and are given only where an element's atoms differ by 0.05 e or more.", "A Bader charge is not an oxidation state: in a salt it's usually smaller, and in an alloy it also counts how the atoms share the space.", "Our own script averages the atoms' charges, and gives any maximum of the density on a bond between two like atoms of a non-metal or metalloid to those atoms.", "The remaining notes are on the crystal's structure and ground state.", "A real form can lie above another if it is made at high pressure or temperature. DFT can also misrank two forms, as r²SCAN puts rutile above anatase, and hcp Co above bcc.", "In our tests on oxides, the gap in r²SCAN with a U missed measured ones by 0.5 eV on average, and was about as often too wide as too narrow.", "r²SCAN+U can choose the wrong magnetic order, or give one to a crystal that really has none."], "structure": {"cell": {"a": 9.802, "b": 8.846, "c": 6.821, "beta": 107.36}, "sites": [["Cr", "4g", 0, 0.1796, 0], ["Cr", "4i", 0.2024, 0, 0.3575], ["V", "4h", 0, 0.2514, 0.5], ["V", "4i", 0.2743, 0, 0.8986], ["O", "4i", 0.1395, 0, 0.0408], ["O", "4i", 0.2069, 0, 0.6401], ["O", "8j", 0.0456, 0.153, 0.2996], ["O", "8j", 0.1347, 0.3402, 0.0274], ["O", "8j", 0.1447, 0.3535, 0.6107]], "relaxed_in": "r²SCAN+U (U = 1 eV on Cr and 1 eV on V)", "starting_structure": "a measured one from the Crystallography Open Database"}, "values": {"mean_charges_e": {"Cr": 1.95, "V": 2.31, "O": -1.07}, "charges_of_unlike_sites_e": {"O1": -1.21, "O2": -1.06, "O3": -1.14, "O4": -1.0, "O5": -0.98}, "mean_basin_volumes_Å3": {"Cr": 7.7, "V": 7.5, "O": 13.8}}, "ground_state": {"method": "r²SCAN+U", "program": "our DFT code", "energy_above_hull_meV_per_atom": 12, "magnetic_order": "antiferromagnetic"}, "notes_on_the_results": {"notes": ["The remaining notes are on the crystal's structure and ground state.", "The crystal lies 12 meV per atom above another structure of this formula, a measured one (COD 1537316) in space group Cmcm."]}, "run_times": {"this_property": ["Our DFT code, r²SCAN+U single point with Bader charges (48 atoms, 72 k-points, spin-polarised): 84 s on 16 vCPUs (AMD EPYC)."]}}